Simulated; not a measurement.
{"formula": "TiAgIn2", "space_group": "P4/mmm", "property": "optical response and colour of a metal", "method": {"name": "r²SCAN", "program": "dft", "known_error": "In our tests on 21 metals, its reflectance near 633 nm missed the measured one by 4 percentage points in the median, but by 19 to 28 in copper, TiN and AuAl₂, and in an earlier test by 38 in VN."}, "notes": ["The spectrum is that of independent particles, without local fields or spin–orbit coupling. The free electrons' damping isn't calculated, but taken as 0.1 eV. The transitions between bands are smeared by 0.1 eV, and their lifetimes, which would smooth peaks and dips, are left out.", "A reflectance is a flat surface's at normal incidence, and the colour is that of its mirror reflection in daylight. They and ε are means over polarisations. The film is free-standing and has that mean ε, and the sunlight is AM1.5G. The sphere is far smaller than the wavelength, and a value for a range is a mean over photon energy.", "r²SCAN puts the filled d bands of Ag too high, so any transitions from them begin too low, in a true metal by some tenths of an eV. These are the figures of the magnetic order that is given, and can change much with that order. The plasma energy and colour can be far off if the moments are false.", "The lowest plasmon is taken as the first energy at which ε₁ rises through zero with an ε₂ under 2, or under 5 if that zero is sharp. The strongest peak of energy loss can lie far higher. Over 8 eV ε₁ often grazes zero, so the plasmon can be many eV wide, and another zero could have counted. Its energy hasn't been tested against measurement."], "caution": "The crystal's structure or ground state is in some doubt; see the notes after the results.", "values": {"unscreened_plasma_energy_of_free_electrons_eV": 3.23, "least_unscreened_plasma_energy_over_polarisations_eV": 3.16, "polarisation_of_plasmon_and_onset": "none, as they are those of the mean ε", "lowest_plasmon_eV": 12.64, "interband_onset_eV": null, "reflectance_percent": {"450 nm": 56, "550 nm": 52, "633 nm": 52, "650 nm": 52}, "permittivity_at_633_nm": {"ε1": 9.7, "ε2": 24}, "interband_ε2": {"0.5 eV": 50, "0.75 eV": 29, "1 eV": 25, "1.25 eV": 25, "1.5 eV": 22, "2 eV": 24, "3 eV": 26, "5 eV": 5.2}, "colour_CIELAB": {"L*": 77, "a*": 2, "b*": -4, "C*": 4}, "sunlight_absorbed_by_an_opaque_piece_percent": 45, "daylight_through_a_10_nm_film_percent": 18, "width_of_hyperbolic_range_eV": 0.0, "absorption_of_a_small_sphere_in_water_um2_per_um3": {"400 to 700 nm": 8.9, "700 to 1350 nm": 4.5}, "mean_interband_ε2_from_800_to_2500_nm": 28}, "structure": {"cell": {"a": 3.065, "c": 8.239}, "sites": [["Ti", "1a", 0, 0, 0], ["Ag", "1b", 0, 0, 0.5], ["In", "2h", 0.5, 0.5, 0.2462]], "relaxed_in": "r²SCAN", "starting_structure": "a calculated one from the Alexandria database"}, "ground_state": {"method": "r²SCAN", "program": "dft", "energy_above_hull_meV_per_atom": 63, "magnetic_order": "antiferromagnetic", "kind_of_order_is_decided_in_this_method": false}, "notes_on_the_results": {"notes": ["The free electrons' plasma energy is 3.23 eV (3.3 across c and 3.2 along c). The mean ε₁ first rises through zero at 0.74 eV, but with an ε₂ of 32 that is too damped to count as a plasmon. The lowest zero that is sharp, or has little loss, is the plasmon at 12.64 eV.", "Up to 8 eV, the mean ε₂ of the transitions between bands has a local peak of 28 at 2.8 eV. It is already over 1 at 0.3 eV, the lowest energy that is looked at, so no onset is given. A clear window, in which it stays under 1 just above the plasmon, is looked for only where the plasmon lies under 5 eV.", "The absorption of a small sphere of it in water has no strong, clear peak between 0.5 and 5 eV, but rises to 69 μm² per μm³ by 5 eV. The sphere's plasmon needs ε₁ near −3.5 and a small ε₂.", "From 0.65 eV to 1.07 eV, ε₁ is negative for one polarisation and positive for another, and that is the widest of several such stretches. But to count as hyperbolic it has to be larger in size than ε₂ in both, and no such range is 0.05 eV wide. Within that stretch it comes nearest at 0.75 eV, where ε is 4.2 + 27i across c and −7.4 + 41i along c.", "The remaining notes are on the crystal's structure and ground state.", "The magnetic order is undecided, since the lowest states are too close to rank with confidence. Only some starts reach its moments, and DFT often gives such a metal moments that the real one lacks, so this one's may not be real."]}, "run_times": {"this_property": ["r²SCAN single point with independent-particle optics (8 atoms, 1,440 k-points, 360-point k-mesh for the optics, 114 bands, k·p interpolation between the k-points, spin-polarised): 1.9 min on 16 vCPUs (Intel Xeon)."]}}